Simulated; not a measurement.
{"formula": "PdAuZn5", "space_group": "P4/mmm", "property": "Bader charges", "method": {"name": "r²SCAN, with Bader's analysis of the density", "program": "our DFT code", "known_error": "In our tests on over 100 crystals, our DFT code's and VASP's mean charges of an element differed by 0.01 e in the median, and by about 0.3 e at most, in perchlorates, where our DFT code's match a calculation with all the electrons."}, "notes": ["Sites are numbered by element in the order of the structure's list, and are given only where an element's atoms differ by 0.05 e or more.", "A Bader charge is not an oxidation state: in a salt it's usually smaller, and in an alloy it also counts how the atoms share the space.", "Our own script averages the atoms' charges, and gives any maximum of the density on a bond between two like atoms of a non-metal or metalloid to those atoms.", "Electrons between the atoms, as in an electride, count as an atom's unless the density has a maximum there.", "The values leave out spin–orbit coupling."], "values": {"mean_charges_e": {"Pd": -0.8, "Au": -0.88, "Zn": 0.34}, "charges_of_unlike_sites_e": {"Zn1": 0.25, "Zn2": 0.36}, "mean_basin_volumes_Å3": {"Pd": 19.2, "Au": 22.9, "Zn": 13.7}}, "structure": {"cell": {"a": 4.469, "c": 5.539}, "sites": [["Pd", "1a", 0, 0, 0], ["Au", "1d", 0.5, 0.5, 0.5], ["Zn", "1b", 0, 0, 0.5], ["Zn", "4i", 0, 0.5, 0.2324]], "relaxed_in": "r²SCAN", "starting_structure": "a calculated one from the Alexandria database"}, "ground_state": {"method": "r²SCAN", "program": "our DFT code", "energy_above_hull_meV_per_atom": 70, "magnetic_order": "none"}, "run_times": {"this_property": ["Our DFT code, r²SCAN single point with Bader charges (7 atoms, 768 k-points): 22 s on 4 vCPUs (AMD EPYC)."]}}